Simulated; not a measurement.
{"formula": "Nb3WSe8", "space_group": "Cm", "property": "orbital make-up of the electronic states", "method": {"name": "r²SCAN+rVV10, with Löwdin's projections of the states", "program": "our DFT code", "known_error": "In our tests on 61 crystals, our DFT code and VASP agreed within 0.05 eV on a centre and 1 point on a share nine times in ten, but another choice of orbitals often changes a share by 10 to 60% of itself, and typically moves a centre by 0.1 eV, or by 0.3 for an early metal's d and 0.7 for a metal's p."}, "notes": ["Our DFT code projects the states on free atoms' orbitals, made orthogonal by Löwdin's method, and our own script averages over energy, so counts and shares are approximate.", "A shell's centre is the mean energy of the middle 80% of its filled states, over all its element's atoms, and its marks are the means around their 10% and 90% points. Its count includes its share of the bonds, so a formally empty shell has one too.", "Energies are from the Fermi level, and states are counted down to −17 eV. A shell may have gaps between its marks, so its centre is a mean and needn't be a level. Weight in a distant band can pull a mark far out, and the centre too.", "Densities of states are of both spins, and are converged to about 5%, except beside narrow peaks and in dips. Those at the Fermi level are averaged over about 0.1 eV, so beside a steep edge they take in its tail.", "The rest of the states lies in shells that aren't named, such as most elements' outer s, or in no orbital, as between the atoms. Most metals' empty p shells aren't projected on, so their neighbours' counts and shares take in part of that weight.", "These states are calculated without spin–orbit coupling, which would split Se 4p and W 5d.", "The remaining notes are on the crystal's structure and ground state.", "r²SCAN+rVV10 can give a metal moments that are too large, or that the real one lacks, and can choose the wrong order."], "caution": "The crystal's structure or ground state is in some doubt; see the notes after the results.", "values": {"filled_shells": {"Nb 4d": {"electrons_per_atom": 4.1, "centre_eV": null, "lower_mark_eV": null, "upper_mark_eV": -0.5}, "W 5d": {"electrons_per_atom": 4.9, "centre_eV": -2.8, "lower_mark_eV": null, "upper_mark_eV": -0.5}, "Se 4p": {"electrons_per_atom": 4.3, "centre_eV": -3.01, "lower_mark_eV": -5.1, "upper_mark_eV": -1.1}}, "states_at_the_fermi_level_per_eV_per_atom": 0.2, "mean_states_per_eV_per_atom_in_ranges_from_the_fermi_level": {"−1.5 to 0 eV": 0.62, "−0.3 to 0 eV": 0.3, "0 to 0.3 eV": 0.39, "0 to 1.5 eV": 0.17}, "shares_at_the_fermi_level_percent": {"Nb 4d": 49, "W 5d": 24, "Se 4p": 23, "the rest": 4}, "states_at_the_fermi_level_per_eV_per_atom_of_its_element": {"Nb 4d": 0.39, "W 5d": 0.58, "Se 4p": 0.071}}, "structure": {"cell": {"a": 13.05, "b": 3.424, "c": 11.875, "beta": 98.8}, "sites": [["Nb", "2a", 0, 0, 0], ["Nb", "2a", 0.0009, 0, 0.4863], ["Nb", "2a", 0.5, 0, 0.7412], ["W", "2a", 0.5008, 0, 0.2374], ["Se", "2a", 0.1284, 0, 0.3406], ["Se", "2a", 0.129, 0, 0.8498], ["Se", "2a", 0.3694, 0, 0.0566], ["Se", "2a", 0.3716, 0, 0.5511], ["Se", "2a", 0.6301, 0, 0.5953], ["Se", "2a", 0.6313, 0, 0.0999], ["Se", "2a", 0.8713, 0, 0.8064], ["Se", "2a", 0.8738, 0, 0.298]], "relaxed_in": "r²SCAN+rVV10", "starting_structure": "a calculated one from the Materials Project"}, "ground_state": {"method": "r²SCAN+rVV10", "program": "our DFT code", "energy_above_hull_meV_per_atom": 9, "magnetic_order": "ferromagnetic", "kind_of_order_is_decided_in_this_method": false}, "notes_on_the_results": {"notes": ["Part of Nb 4d lies far down, among the s bands, which pull its lower mark down to −8.2 eV, and can pull its centre too, which comes out at −2.75 eV, so neither is given as a value.", "Part of W 5d lies far down, among the s bands, which pull its lower mark down to −7.4 eV, so that isn't given as a value.", "Within 1.5 eV of the Fermi level the density of states, per eV and atom and averaged over about 0.1 eV, is highest (1.09) at the lower end of that range. Unaveraged, it is under 0.002, as in a gap or a very light band, from about +1.21 to +1.61 eV.", "The remaining notes are on the crystal's structure and ground state.", "The magnetic order is undecided, since the lowest states are too close to rank with confidence."]}, "run_times": {"this_property": ["Our DFT code, r²SCAN+rVV10 single point with density of states (12 atoms, 363 k-points, 2,400-point k-mesh for the density of states, spin-polarised): 8.5 min on 16 vCPUs (AMD EPYC)."]}}